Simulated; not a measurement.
{"material": "amorphous SiO₂/largely crystalline HfO₂ with an oxide layer of In, at 10.9×10¹⁴ cations/cm²", "family": "thinner and thicker dipole layers between amorphous silica and largely crystalline hafnia", "design": {"dopant": "In", "codopant": null, "share": 50, "cations": 12}, "added_cations_1e14_per_cm2": {"In": 10.88}, "method": "Learned potentials made this structure. NEP89 quenched the two films, and PET-MAD relaxed them, and then, with every mass set to 25 u, melted the middle of the stack at 5000 K, held it at 3200 K for 4.5 ps, cooled it to 1400 K in 9 ps and then to 100 K, and relaxed it. r²SCAN at 500 eV (PAW, Γ point, dipole correction) then relaxed it for up to 12 steps, towards 0.12 eV/Å. Atoms tagged 0 stayed where the potentials put them, and those tagged 2 moved as one body. The undoped stacks' and crystalline oxides' values were calculated beforehand in the DFT code, with the same PAW files. A threshold shift is the vacuum step of a blank, which is the same stack with a layer of HfO₂, less this stack's. The blank's layer has as many cations as this one. What HSE06 adds to the blank is taken from a blank with eight. No cell was tested for whether bonds still join the silica to the hafnia.", "check_against_measurements": "At this dose the method failed its check. With La, Al and Y, mean shifts from the blank were 0.37 V off, where predicting no shift gives 0.29, though the three came out in the measured order. From the stack with no layer, which wasn't the check's zero, they were 0.20 V off. The measured values were interpolated or scaled from other doses, and the other elements and quantities are unchecked at this one. No measured shift was compared for In.", "limits": "There is no silicon channel, gate metal or fixed charge, and the layer was put at the interface by hand. The potentials have no explicit long-range electrostatics. PET-MAD's energies favour large dipoles more than r²SCAN's do, so it probably exaggerates differences between layers. The slab's free faces can set its gap. The melt's height is fixed by an assumed volume for each oxide, which the added thickness mostly repeats.", "note": "This is one small glass. Its step scatters from glass to glass by 0.6 to 1.2 V, depending on the layer, so only the mean of many is a prediction. A state's shares are as the DFT code divides it among the atoms, and another division would give other shares.", "zero_of_the_shifts": "The blank only adds HfO₂ to HfO₂, which should shift nothing, yet its vacuum step lies 0.41 ± 0.05 V from that of the stack with no layer, for an unknown cause. So the zero of these shifts is unsure by about that much, and those from the blank were mostly more negative than the measured ones. This layer's mean shift is negative from the blank and positive from the stack with no layer, so the calculation doesn't show which way it moves a threshold.", "threshold_shift_of_all_cells_V": {"mean": -0.212, "standard_error": 0.07, "cells": 126, "mean_from_the_stack_with_no_layer": 0.197}, "r2SCAN": {"vacuum_step_hafnia_less_silica_eV": -0.332, "slab_gap_eV": 1.895, "highest_filled_state_shares": {"O": 0.95, "Si": 0.0, "Hf": 0.03, "In": 0.02}, "lowest_empty_state_shares": {"O": 0.57, "Si": 0.04, "Hf": 0.03, "In": 0.36}, "threshold_shift_V": -0.811, "largest_force_left_eV_per_angstrom": 0.216, "dopants": {"In": {"effective_coordination_number": 4.84, "oxygen_bond_angstrom": 2.133, "share_of_its_oxygens_on_Si": 0.25, "share_of_its_oxygens_on_Hf": 0.67}}, "Si_O_Si_bridges": 43, "oxygens_on_one_Si": 10, "O_O_bonds": 0}, "structure_from_the_learned_potentials": {"cell_angstrom": [10.5, 10.5, 30.0], "elements": "O O O O O O Si O Si Si Si O O O O O Si Si Si O O O O O O Si Si Si O O O Si O O O O Si O O O O Si O O O O Si Si O O Si Si O O Si O O O O O Si Si Si Si O O O Si O O O Si O O Hf O O Hf O Hf O O O Hf O Hf O O O O Hf O Hf Hf Hf Hf O O O O O O Hf O O O Hf O Hf O O O O Hf O O Hf Hf O O O Hf O O Hf O Hf O O O Hf Hf O O O Hf Hf O O O O Hf O O O O O O O In In In O In In O In In In O O O O O O O O O O In In In O In", "tags": "101110011011010001010010011000100001011110010000100011110011111001010101211122122221221112212111211211222111121122221212211221122111221221112221111111111111111111111111111111", "positions_angstrom": [[7.843, 2.679, 9.57], [5.072, 6.774, 6.319], [5.837, 5.875, 9.661], [5.584, 1.765, 17.683], [1.597, 8.346, 11.621], [7.881, 7.636, 5.981], [1.552, 8.604, 6.324], [5.996, 8.395, 10.651], [4.261, 5.538, 9.613], [4.148, 9.952, 6.156], [8.433, 0.236, 11.572], [3.516, 6.809, 10.326], [2.979, 3.093, 6.226], [3.602, 2.248, 12.332], [3.766, 5.393, 8.048], [9.77, 1.144, 8.413], [4.413, 2.364, 6.457], [6.223, 8.431, 16.188], [8.202, 1.289, 8.817], [4.039, 4.172, 10.485], [1.189, 4.68, 7.808], [5.832, 3.13, 6.149], [1.816, 0.427, 11.896], [2.469, 7.542, 7.188], [9.342, 5.638, 5.26], [2.014, 6.915, 10.926], [3.422, 0.703, 11.755], [9.357, 4.074, 5.707], [6.7, 7.83, 8.173], [0.802, 9.751, 7.187], [1.053, 6.684, 9.655], [0.252, 5.694, 8.669], [4.373, 0.968, 5.609], [9.897, 6.681, 7.668], [2.63, 5.498, 5.725], [8.129, 6.838, 10.313], [3.447, 0.871, 8.61], [5.991, 2.63, 11.456], [0.692, 9.826, 9.723], [4.995, 4.498, 13.027], [9.889, 5.909, 12.152], [7.42, 2.819, 6.429], [1.883, 1.278, 8.427], [7.208, 7.046, 13.327], [0.444, 3.66, 5.619], [4.423, 2.023, 8.046], [1.805, 4.212, 6.351], [0.62, 0.262, 8.427], [1.79, 0.384, 14.79], [3.784, 10.035, 7.749], [9.432, 7.019, 6.128], [6.34, 7.835, 6.595], [5.937, 6.413, 19.638], [9.756, 4.883, 9.68], [6.664, 7.286, 9.711], [5.372, 8.128, 17.501], [8.34, 2.939, 5.021], [7.462, 1.465, 7.362], [8.92, 4.638, 17.627], [3.808, 0.614, 10.188], [4.639, 3.486, 11.849], [8.938, 5.57, 10.908], [0.698, 5.422, 13.06], [3.541, 6.37, 6.774], [8.438, 3.956, 7.105], [7.953, 0.141, 9.999], [2.795, 9.296, 5.451], [7.536, 2.908, 11.127], [5.598, 9.187, 6.031], [9.854, 10.015, 11.886], [0.24, 7.899, 5.584], [0.857, 9.751, 11.309], [7.699, 3.098, 22.961], [1.149, 1.231, 20.772], [2.067, 6.713, 20.804], [5.717, 3.396, 19.998], [7.698, 10.099, 22.961], [3.86, 1.344, 23.458], [9.731, 9.325, 14.99], [1.195, 6.594, 24.553], [7.742, 1.346, 24.918], [10.227, 6.596, 23.159], [10.226, 3.095, 23.161], [7.443, 2.887, 20.827], [2.489, 4.844, 24.929], [1.195, 3.094, 24.554], [0.874, 6.321, 19.138], [1.134, 8.488, 20.795], [8.88, 1.329, 21.312], [7.742, 4.846, 24.916], [6.449, 3.093, 24.548], [3.656, 8.311, 21.34], [9.112, 4.845, 23.446], [2.289, 10.045, 20.92], [2.048, 3.161, 20.855], [7.628, 10.082, 20.805], [0.049, 1.344, 24.974], [8.604, 6.621, 19.239], [6.316, 1.208, 21.125], [5.302, 1.343, 24.979], [0.234, 7.83, 16.836], [6.307, 8.502, 20.961], [1.195, 10.093, 24.554], [0.048, 4.845, 24.975], [2.448, 6.597, 22.972], [3.416, 4.867, 21.099], [9.986, 5.043, 19.535], [8.506, 4.783, 21.112], [4.818, 1.445, 19.702], [10.225, 10.094, 23.162], [8.685, 10.254, 19.024], [3.623, 10.146, 19.402], [4.973, 10.094, 23.166], [6.449, 6.593, 24.547], [2.49, 1.347, 24.93], [5.302, 8.343, 24.979], [4.864, 8.439, 19.514], [9.112, 1.344, 23.446], [6.161, 10.241, 19.144], [2.447, 3.098, 22.97], [7.7, 6.598, 22.961], [7.532, 6.85, 20.897], [0.838, 4.861, 21.157], [2.49, 8.346, 24.928], [3.861, 8.344, 23.456], [8.782, 8.388, 21.367], [7.362, 0.8, 17.812], [5.302, 4.844, 24.979], [7.741, 8.345, 24.915], [5.551, 4.912, 17.351], [0.789, 9.744, 16.305], [8.959, 3.589, 15.981], [0.048, 8.343, 24.976], [4.973, 3.094, 23.166], [8.17, 2.342, 18.969], [6.449, 10.093, 24.548], [9.113, 8.344, 23.445], [7.436, 7.315, 16.15], [3.595, 1.456, 21.373], [3.329, 7.058, 19.138], [4.974, 6.593, 23.164], [3.86, 4.844, 23.457], [2.447, 10.1, 22.972], [0.521, 3.259, 19.15], [0.745, 6.376, 14.356], [2.58, 8.746, 16.272], [6.942, 9.91, 16.24], [5.307, 8.597, 14.789], [8.441, 1.535, 16.117], [9.498, 7.136, 15.21], [5.171, 3.248, 16.236], [10.118, 1.266, 19.379], [0.401, 3.072, 15.949], [3.504, 9.692, 14.704], [6.003, 8.523, 12.656], [7.426, 10.174, 12.761], [7.194, 6.01, 17.826], [2.013, 6.863, 17.396], [1.764, 2.492, 14.378], [3.28, 2.577, 15.812], [6.899, 3.492, 15.114], [0.769, 0.63, 17.69], [0.764, 3.813, 13.236], [3.215, 2.797, 19.154], [7.884, 4.44, 11.571], [1.952, 5.798, 12.071], [8.487, 1.838, 11.94], [2.771, 4.951, 17.486], [4.216, 10.122, 12.727], [4.366, 4.929, 19.125], [1.897, 3.028, 17.463], [6.899, 5.102, 13.737], [8.806, 5.166, 14.791], [8.189, 0.079, 14.683]]}, "structure_after_r2SCAN": {"cell_angstrom": [10.5, 10.5, 30.0], "elements": "O O O O O O Si O Si Si Si O O O O O Si Si Si O O O O O O Si Si Si O O O Si O O O O Si O O O O Si O O O O Si Si O O Si Si O O Si O O O O O Si Si Si Si O O O Si O O O Si O O Hf O O Hf O Hf O O O Hf O Hf O O O O Hf O Hf Hf Hf Hf O O O O O O Hf O O O Hf O Hf O O O O Hf O O Hf Hf O O O Hf O O Hf O Hf O O O Hf Hf O O O Hf Hf O O O O Hf O O O O O O O In In In O In In O In In In O O O O O O O O O O In In In O In", "tags": "101110011011010001010010011000100001011110010000100011110011111001010101211122122221221112212111211211222111121122221212211221122111221221112221111111111111111111111111111111", "positions_angstrom": [[7.832, 2.667, 9.565], [5.072, 6.774, 6.319], [5.784, 5.831, 9.662], [4.731, 1.38, 17.198], [1.558, 8.402, 11.654], [7.881, 7.636, 5.981], [1.552, 8.604, 6.324], [5.858, 8.347, 10.545], [4.199, 5.527, 9.615], [4.148, 9.952, 6.156], [8.287, 0.18, 11.486], [3.465, 6.773, 10.392], [2.979, 3.093, 6.226], [3.547, 2.239, 12.233], [3.766, 5.393, 8.048], [9.77, 1.144, 8.413], [4.413, 2.364, 6.457], [5.555, 7.982, 15.784], [8.202, 1.289, 8.817], [3.896, 4.105, 10.336], [1.189, 4.68, 7.808], [5.832, 3.13, 6.149], [1.679, 0.543, 11.792], [2.469, 7.542, 7.188], [9.342, 5.638, 5.26], [1.955, 6.925, 10.984], [3.324, 0.715, 11.698], [9.357, 4.074, 5.707], [6.7, 7.83, 8.173], [0.802, 9.751, 7.187], [1.036, 6.679, 9.683], [0.252, 5.694, 8.669], [4.373, 0.968, 5.609], [9.897, 6.681, 7.668], [2.63, 5.498, 5.725], [8.077, 6.827, 10.272], [3.447, 0.871, 8.61], [5.912, 2.711, 11.407], [0.666, 9.794, 9.7], [4.699, 4.659, 12.785], [9.833, 5.97, 12.112], [7.42, 2.819, 6.429], [1.883, 1.278, 8.427], [7.176, 7.052, 13.149], [0.444, 3.66, 5.619], [4.423, 2.023, 8.046], [1.805, 4.212, 6.351], [0.62, 0.262, 8.427], [1.164, -0.057, 14.391], [3.784, 10.035, 7.749], [9.432, 7.019, 6.128], [6.34, 7.835, 6.595], [5.077, 6.0, 19.189], [9.742, 4.891, 9.664], [6.613, 7.241, 9.681], [4.65, 7.766, 17.06], [8.34, 2.939, 5.021], [7.462, 1.465, 7.362], [8.151, 4.243, 17.23], [3.783, 0.571, 10.164], [4.503, 3.491, 11.723], [8.885, 5.563, 10.881], [0.569, 5.286, 13.016], [3.541, 6.37, 6.774], [8.438, 3.956, 7.105], [7.887, 0.101, 9.901], [2.795, 9.296, 5.451], [7.474, 2.914, 11.11], [5.598, 9.187, 6.031], [9.736, 10.014, 11.82], [0.24, 7.899, 5.584], [0.755, 9.778, 11.292], [6.759, 2.723, 22.483], [0.251, 0.847, 20.322], [1.208, 6.342, 20.281], [4.823, 3.018, 19.509], [6.758, 9.724, 22.483], [2.92, 0.97, 22.98], [9.236, 9.03, 14.571], [0.255, 6.218, 24.075], [6.802, 0.972, 24.44], [9.287, 6.22, 22.681], [9.286, 2.72, 22.683], [6.533, 2.523, 20.374], [1.55, 4.469, 24.451], [0.255, 2.718, 24.076], [0.085, 5.863, 18.595], [0.248, 8.103, 20.232], [7.966, 0.961, 20.841], [6.802, 4.471, 24.438], [5.51, 2.718, 24.07], [2.745, 7.919, 20.838], [8.172, 4.47, 22.968], [1.388, 9.66, 20.435], [1.16, 2.784, 20.395], [6.725, 9.701, 20.347], [-0.891, 0.969, 24.496], [7.785, 6.25, 18.805], [5.411, 0.841, 20.667], [4.363, 0.968, 24.501], [-0.523, 7.544, 16.483], [5.405, 8.113, 20.477], [0.256, 9.718, 24.076], [-0.892, 4.47, 24.497], [1.509, 6.222, 22.494], [2.521, 4.479, 20.61], [9.16, 4.668, 19.101], [7.604, 4.4, 20.65], [3.93, 1.051, 19.247], [9.285, 9.719, 22.684], [7.833, 9.889, 18.574], [2.736, 9.753, 18.913], [4.033, 9.719, 22.688], [5.509, 6.218, 24.069], [1.55, 0.972, 24.452], [4.362, 7.968, 24.501], [3.98, 8.048, 19.032], [8.172, 0.969, 22.968], [5.284, 9.874, 18.687], [1.507, 2.724, 22.492], [6.76, 6.223, 22.483], [6.652, 6.471, 20.434], [-0.048, 4.496, 20.712], [1.55, 7.971, 24.45], [2.922, 7.969, 22.978], [7.874, 8.026, 20.89], [6.496, 0.438, 17.401], [4.362, 4.469, 24.501], [6.802, 7.97, 24.437], [4.712, 4.575, 16.884], [0.206, 9.371, 15.975], [8.279, 3.243, 15.595], [-0.892, 7.968, 24.498], [4.033, 2.719, 22.688], [7.271, 1.978, 18.525], [5.509, 9.718, 24.07], [8.173, 7.969, 22.967], [6.673, 6.776, 15.722], [2.694, 1.062, 20.896], [2.5, 6.634, 18.603], [4.034, 6.218, 22.686], [2.92, 4.468, 22.979], [1.507, 9.725, 22.494], [-0.336, 2.875, 18.682], [0.433, 5.989, 14.465], [1.94, 8.306, 15.866], [6.308, 9.453, 15.796], [4.673, 8.074, 14.355], [7.657, 1.252, 15.83], [8.893, 6.885, 14.739], [4.45, 2.91, 15.779], [9.232, 0.916, 18.933], [-0.335, 2.568, 15.383], [2.883, 9.248, 14.323], [5.745, 8.417, 12.518], [7.162, 10.066, 12.492], [6.377, 5.562, 17.444], [1.19, 6.313, 16.758], [1.133, 2.052, 13.929], [2.614, 2.123, 15.355], [6.289, 3.331, 14.806], [0.066, 0.358, 17.273], [0.638, 3.686, 12.839], [2.345, 2.376, 18.711], [7.851, 4.433, 11.501], [1.875, 5.893, 12.201], [8.336, 1.77, 11.925], [1.956, 4.425, 16.98], [3.99, 10.072, 12.656], [3.489, 4.535, 18.639], [1.099, 2.485, 17.006], [6.458, 5.168, 13.704], [8.408, 4.856, 14.415], [7.707, -0.206, 14.472]]}, "run_times": ["melt and quench of 2 cells with the learned potential PET-MAD, 64 runs (174 atoms): 3,226 to 5,689 s each on 4 vCPUs (AMD EPYC, Intel Xeon).", "r²SCAN relaxation, 127 runs (174 atoms): 132 to 1,174 s each on 16 vCPUs (AMD EPYC, Intel Xeon).", "HSE06 single point, 4 runs (174 atoms): 539 to 1,012 s each on 16 vCPUs (AMD EPYC, Intel Xeon)."]}